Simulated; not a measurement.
{"fragment": "CH3C(O)CHC(CH2)O", "formula": "C5H6O2", "face": "NiSi₂(111)", "about": "Part of a network of reactions for the thermal atomic layer deposition of NiSi2 on itself. The slab was cut from the crystal at rev-vdW-DF2's lattice (a = 5.437 Å), and is 10.9 Å thick, with its lowest 50% of atoms held and Si outermost. In rev-vdW-DF2 it had the lowest surface energy of 18 endings of 9 low-index faces that aren't polar, each in its smallest cell, at chemical potentials midway between those of the film's equilibria with its two neighbouring solids. In rev-vdW-DF2's tests of this slab with Cl, CO and an adatom, a finer k-mesh than the energies' moved an energy of adsorption by up to 0.02 eV (2.5%), a wider cell (where the site was the same) by 0.009 eV (1.1%), and more held layers by 0.01 eV (1.2%), where the percentages are of those energies' mean size.", "method": "Plane-wave PAW DFT. rev-vdW-DF2 made the structures and vibrations, from starts that learned potentials proposed, and r²SCAN+rVV10, optB88-vdW and RPBE are single points on those structures. optB88-vdW is close kin to rev-vdW-DF2, so their agreement shows little, and RPBE has no dispersion, so it binds large fragments too weakly. A star marks what is adsorbed. Each fragment is alone in its cell on a clean face, where a film that grows is crowded and rough. Energies are electronic, with no zero-point energy unless they say so. The slab is Ni36Si72, with its lowest 54 atoms held, in a cell of 1.15 nm² by 27.5 Å, with a dipole correction. Its k-mesh is 2×2 shifted for structures and 3×3 shifted for energies, which are extrapolated from a Gaussian smearing of 0.2 eV. Each energy had a search for lower electronic states. rev-vdW-DF2's also tested for a magnet, and the other methods have spin only where it found one. Free molecules and solids were relaxed in rev-vdW-DF2 too, in cells and meshes of their own, and each method has one cutoff for them and the slab. Atoms count as bonded within 1.22 times the sum of their covalent radii plus 0.1 Å, and hollows of different stacking aren't told apart. Wavenumbers are with the slab held still, so by the reduced mass the stretch of a bond to one of its atoms is too low, by up to about half where that atom is much the lighter.", "search": "The learned potential PET-MAD relaxed 112 starts, which were made by docking it at random sites. It then tried 96 changes to the lowest. Another learned potential relaxed 144 more starts. DFT relaxed 5 of the proposed structures.", "known_errors": ["Against 9 binding energies of H, O and small molecules on Ru, Rh and Ir, derived from measurements, the mean absolute error was 0.33 eV (29% of the mean size) in rev-vdW-DF2, 0.49 (43%) in r²SCAN+rVV10, 0.33 (29%) in optB88-vdW and 0.29 (25%) in RPBE. In rev-vdW-DF2, all of them were too strong. RPBE's error is mostly that of NH₃ and two alkanes, which it binds too weakly or not at all. In rev-vdW-DF2, 7 differences between them of over 0.2 eV (0.61 on average) were 25% off, and 100% had the right sign. So rev-vdW-DF2 missed our pass mark (0.2 eV and 25%, with differences under 50% off and 85% right in sign). Trends between faces are barely tested. No measured case had a halogen, a precursor or a large ligand, or was on Mo or a compound.", "A random 75 early fragments were searched again, about three times as hard and from another seed. In rev-vdW-DF2 that found a state over 0.1 eV lower (3% of a mean formation energy) in 6 of them, by at most 0.8 eV. The larger ones among them had had about 50 to 65 starts on PET-MAD, where later ones have 112."], "first_starts_that_became_something_else_on_PET-MAD": {"cyclo[C(O)CH(C(CH3)(O))CH2]*": 1}, "formation_energy_eV": {"reaction": "5 CH4(g) + 2 H2O(g) → CH3C(O)CHC(CH2)O* + 9 H2(g)", "rev-vdW-DF2": 4.33, "r²SCAN+rVV10": 4.9, "optB88-vdW": 4.03, "RPBE": 6.21, "range": "2.18 eV, 45% of their mean size (0.87 eV without RPBE)", "signs": "agree"}, "in_rev-vdW-DF2": {"bonded": "O to 1 Si (×2)", "bonds_to_the_slab_Å": {"O5–Si(s)": [1.68], "O13–Si(s)": [1.69]}, "own_bonds_Å": {"C1–C4": 1.35, "C4–O5": 1.39, "C4–C6": 1.45, "C6–C8": 1.36, "C8–C9": 1.5, "C8–O13": 1.37}, "bader_charge_e": -1.59, "bader_charges_e": {"C1": -0.05, "C4": 0.48, "O5": -1.35, "C6": -0.01, "C8": 0.52, "C9": 0.03, "O13": -1.36}, "work_function_eV": {"clean": 4.74, "with_it": 4.5}, "largest_move_of_a_slab_atom_Å": 0.15, "poses_and_their_eV_above_it_on_the_structures_mesh": [["C to 1 Si; O to 1 Si (×2)", -0.01], ["O to 1 Si (×2)", 0.0], ["O to 1 Si (×2)", 0.05], ["C to 1 Si; O to 1 Si (×2)", 0.06], ["C to 1 Si; C to 1 Ni and 1 Si; O to 1 Si (×2)", 0.08]], "structure_Å": "C1 0.00 0.00 2.94; H2 -0.69 -0.52 3.60; H3 -0.22 1.03 2.67; C4 1.13 -0.60 2.50; O5 2.01 0.10 1.70; C6 1.49 -1.95 2.92; H7 0.80 -2.36 3.67; C8 2.53 -2.77 2.61; C9 2.73 -4.10 3.26; H10 3.70 -4.12 3.78; H11 1.94 -4.33 3.99; H12 2.76 -4.90 2.50; O13 3.51 -2.45 1.71; Si(s) 1.79 0.37 0.06; Si(s) 3.64 -2.83 0.07"}, "run_times": ["a search for a fragment's poses with the learned potential PET-MAD (121 atoms): 2,283 s on 16 vCPUs (Intel Xeon).", "relaxations with a learned potential, and not DFT (121 atoms): 24 s on one shared H100.", "rev-vdW-DF2 relaxation of a slab, 6 runs (108 to 121 atoms): 33 to 171 s each on 16 vCPUs (AMD EPYC, Intel Xeon).", "rev-vdW-DF2 single point on a slab, with a search for lower electronic states, 4 runs (108 to 121 atoms): 26 to 499 s each on 16 vCPUs (AMD EPYC, Intel Xeon).", "r²SCAN+rVV10 single point on a slab, with a search for lower electronic states, 2 runs (108 to 121 atoms): 128 to 281 s each on 16 vCPUs (AMD EPYC, Intel Xeon).", "optB88-vdW single point on a slab, with a search for lower electronic states, 2 runs (108 to 121 atoms): 47 to 160 s each on 16 vCPUs (AMD EPYC, Intel Xeon).", "RPBE single point on a slab, with a search for lower electronic states, 2 runs (108 to 121 atoms): 43 to 45 s each on 16 vCPUs (AMD EPYC).", "rev-vdW-DF2 force constants of an adsorbate by finite differences in the DFT code, 3 runs (121 atoms): 1,067 to 1,693 s each on 16 vCPUs (Intel Xeon)."]}